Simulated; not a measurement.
{"formula": "CaMg2Zn2Ga2", "space_group": "R-3m", "property": "orbital make-up of the electronic states", "method": {"name": "r²SCAN, with Löwdin's projections of the states", "program": "our DFT code", "known_error": "In our tests on 61 crystals, our DFT code and VASP agreed within 0.05 eV on a centre and 1 point on a share nine times in ten, but another choice of orbitals often changes a share by 10 to 60% of itself, and typically moves a centre by 0.1 eV, or by 0.3 for an early metal's d and 0.7 for a metal's p."}, "notes": ["Our DFT code projects the states on free atoms' orbitals, made orthogonal by Löwdin's method, and our own script averages over energy, so counts and shares are approximate.", "A shell's centre is the mean energy of the middle 80% of its filled states, over all its element's atoms, and its marks are the means around their 10% and 90% points. Its count includes its share of the bonds, so a formally empty shell has one too.", "In our tests against measurement (in arXiv:1505.05245 and arXiv:2007.11150), r²SCAN put the d states of Zn and Cd 1.6 to 3.2 eV too high.", "Energies are from the Fermi level, and states are counted down to −17 eV. A shell may have gaps between its marks, so its centre is a mean and needn't be a level. Weight in a distant band can pull a mark far out, and the centre too.", "Densities of states are of both spins, and are converged to about 5%, except beside narrow peaks and in dips. Those at the Fermi level are averaged over about 0.1 eV, so beside a steep edge they take in its tail.", "The rest of the states lies in shells that aren't named, such as most elements' outer s, or in no orbital, as between the atoms. Most metals' empty p shells aren't projected on, so their neighbours' counts and shares take in part of that weight.", "The empty d shell of Ca is projected on for the shares, and not for the counts.", "The d shell of Ca is wide enough to take in part of the neighbours' states, so its weight at the Fermi level can be too high."], "structure": {"cell": {"a": 4.35, "c": 25.686}, "sites": [["Ca", "3a", 0, 0, 0], ["Mg", "6c", 0, 0, 0.1343], ["Zn", "6c", 0, 0, 0.4147], ["Ga", "6c", 0, 0, 0.2515]], "relaxed_in": "r²SCAN", "starting_structure": "a calculated one from the Alexandria database"}, "values": {"filled_shells": {"Zn 3d": {"electrons_per_atom": 10.0, "centre_eV": -7.68, "lower_mark_eV": -7.9, "upper_mark_eV": -7.4}, "Ga 4s": {"electrons_per_atom": 1.6, "centre_eV": -6.68, "lower_mark_eV": -8.8, "upper_mark_eV": -2.7}, "Ga 4p": {"electrons_per_atom": 3.8, "centre_eV": -2.42, "lower_mark_eV": -5.6, "upper_mark_eV": -0.6}}, "states_at_the_fermi_level_per_eV_per_atom": 0.23, "mean_states_per_eV_per_atom_in_ranges_from_the_fermi_level": {"−1.5 to 0 eV": 0.37, "−0.3 to 0 eV": 0.25, "0 to 0.3 eV": 0.22, "0 to 1.5 eV": 0.29}, "shares_at_the_fermi_level_percent": {"Ga 4p": 37, "Ca 3d": 26, "Ga 4s": 1, "Zn 3d": 1, "the rest": 35}, "states_at_the_fermi_level_per_eV_per_atom_of_its_element": {"Ca 3d": 0.41, "Zn 3d": 0.008, "Ga 4s": 0.011, "Ga 4p": 0.29}}, "ground_state": {"method": "r²SCAN", "program": "our DFT code", "energy_above_hull_meV_per_atom": 15, "magnetic_order": "none"}, "notes_on_the_results": {"notes": ["Within 1.5 eV of the Fermi level the density of states, per eV and atom and averaged over about 0.1 eV, is highest (0.61) at +1.35 eV. Within 1.5 eV of the Fermi level it is lowest (0.20) at +0.60 eV."]}, "run_times": {"this_property": ["Our DFT code, r²SCAN single point with density of states, 2 runs (7 atoms, 10×10×10 k-mesh, 18×18×18 k-mesh for the density of states): 21 to 27 s each on 16 vCPUs.", "Of these, the runs added for the analysis of the shells (methods run: r²SCAN) used 5.6 vCPU-minutes.", "Of these, the runs added for the analysis of the Fermi level (methods run: r²SCAN) used 7.2 vCPU-minutes.", "A calculation may also rest on runs that weren't added for it."]}}